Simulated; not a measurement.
{"material": "amorphous SiO₂/largely crystalline HfO₂ with an oxide layer of Tm, at 10.9×10¹⁴ cations/cm²", "family": "thinner and thicker dipole layers between amorphous silica and largely crystalline hafnia", "design": {"dopant": "Tm", "codopant": null, "share": 50, "cations": 12}, "added_cations_1e14_per_cm2": {"Tm": 10.88}, "method": "Learned potentials made this structure. NEP89 quenched the two films, and PET-MAD relaxed them, and then, with every mass set to 25 u, melted the middle of the stack at 5000 K, held it at 3200 K for 4.5 ps, cooled it to 1400 K in 9 ps and then to 100 K, and relaxed it. r²SCAN in our DFT code at 500 eV (PAW, Γ point, dipole correction) then relaxed it for up to 12 steps, towards 0.12 eV/Å. Atoms tagged 0 stayed where the potentials put them, and those tagged 2 moved as one body. The undoped stacks' and crystalline oxides' values were calculated beforehand in our DFT code, with the same PAW files. A threshold shift is the vacuum step of a blank, which is the same stack with a layer of HfO₂, less this stack's. The learned potential is poor for open 4f shells, so it melted Lu in place of Tm, and only the DFT relaxation tells the two apart. There Tm is trivalent, with its 4f electrons held in the core, so their levels are left out of the gap. The blank's layer has as many cations as this one. What HSE06 adds to the blank is taken from a blank with eight. No cell was tested for whether bonds still join the silica to the hafnia.", "check_against_measurements": "At this dose the method failed its check. With La, Al and Y, mean shifts from the blank were 0.37 V off, where predicting no shift gives 0.29, though the three came out in the measured order. From the stack with no layer, which wasn't the check's zero, they were 0.20 V off. The measured values were interpolated or scaled from other doses, and the other elements and quantities are unchecked at this one. No measured shift was compared for Tm.", "limits": "There is no silicon channel, gate metal or fixed charge, and the layer was put at the interface by hand. The potentials have no explicit long-range electrostatics. PET-MAD's energies favour large dipoles more than r²SCAN's do, so it probably exaggerates differences between layers. The slab's free faces can set its gap. The melt's height is fixed by an assumed volume for each oxide, which the added thickness mostly repeats.", "note": "This is one small glass. Its step scatters from glass to glass by 0.6 to 1.2 V, depending on the layer, so only the mean of many is a prediction. A state's shares are as our DFT code divides it among the atoms, and another division would give other shares.", "caution": "Some of these results are doubtful; see the notes after them.", "zero_of_the_shifts": "The blank only adds HfO₂ to HfO₂, which should shift nothing, yet its vacuum step lies 0.41 ± 0.05 V from that of the stack with no layer, for an unknown cause. So the zero of these shifts is unsure by about that much, and those from the blank were mostly more negative than the measured ones. This layer's mean shift is negative from the blank and positive from the stack with no layer, so the calculation doesn't show which way it moves a threshold.", "threshold_shift_of_all_cells_V": {"mean": -0.392, "standard_error": 0.08, "cells": 128, "mean_from_the_stack_with_no_layer": 0.018}, "r2SCAN": {"vacuum_step_hafnia_less_silica_eV": -1.769, "slab_gap_eV": 3.911, "highest_filled_state_shares": {"O": 0.96, "Si": 0.03, "Hf": 0.0, "Tm": 0.01}, "lowest_empty_state_shares": {"O": 0.52, "Si": 0.0, "Hf": 0.45, "Tm": 0.03}, "threshold_shift_V": 0.739, "largest_force_left_eV_per_angstrom": 0.058, "dopants": {"Tm": {"effective_coordination_number": 5.11, "oxygen_bond_angstrom": 2.21, "share_of_its_oxygens_on_Si": 0.56, "share_of_its_oxygens_on_Hf": 0.51}}, "Si_O_Si_bridges": 36, "oxygens_on_one_Si": 24, "O_O_bonds": 0}, "structure_from_the_learned_potentials": {"cell_angstrom": [10.5, 10.5, 31.0], "elements": "O Si O Si O O Si Si O Si O Si O O O O Si O O O O Si Si O O O Si O O O O O Si O O O O Si O O O O Si O O Si Si Si O O O Si O O Si O O O O O O Si Si O O O O O Si Si Si Si O Hf O O Hf O O O Hf Hf O O O Hf O Hf O Hf O O Hf O O O O Hf O O O O O Hf Hf O O Hf Hf O O Hf Hf O Hf O O Hf O O O O O O O O Hf O Hf O Hf O O O O O O Hf O O O Hf Hf Hf Tm O O Tm Tm Tm O O O O O O Tm O Tm O Tm Tm Tm Tm O O Tm O O O Tm O O O", "tags": "001110000111110001010111100110010101011101101011111100110110000000000011112222222112121111212222121111112121222222222121111222211122121211112111111111111111111111111111111111", "positions_angstrom": [[10.264, 2.8, 5.655], [2.263, 7.018, 7.2], [3.638, 7.004, 11.27], [2.581, 8.008, 15.85], [6.317, 4.837, 15.997], [3.798, 2.827, 8.445], [10.419, 5.594, 7.695], [8.931, 3.667, 6.164], [3.517, 6.931, 6.197], [4.536, 8.271, 11.97], [4.896, 1.316, 10.34], [3.827, 2.487, 10.04], [8.412, 3.028, 12.777], [4.975, 9.155, 10.716], [2.628, 7.058, 8.78], [5.298, 7.05, 8.021], [6.586, 6.3, 8.613], [2.786, 1.212, 17.459], [7.691, 7.498, 8.678], [9.118, 6.592, 10.903], [1.378, 5.684, 7.017], [9.603, 1.427, 14.808], [1.588, 1.078, 18.544], [9.102, 2.335, 10.025], [0.424, 0.3, 11.238], [4.754, 1.205, 6.503], [3.985, 2.627, 6.84], [7.118, 0.092, 10.868], [1.627, 6.9, 15.241], [5.816, 10.239, 8.474], [1.142, 0.468, 6.286], [2.401, 1.813, 10.527], [9.658, 3.0, 8.726], [1.919, 1.055, 13.177], [2.437, 2.69, 6.292], [4.113, 1.68, 15.015], [10.167, 6.987, 8.472], [6.684, 9.083, 16.687], [1.192, 6.134, 10.974], [10.357, 2.929, 14.485], [7.506, 3.908, 5.378], [1.711, 8.659, 10.78], [5.75, 10.463, 10.09], [3.308, 9.922, 7.596], [9.036, 5.333, 19.711], [5.055, 7.336, 6.433], [0.532, 9.596, 10.124], [9.056, 7.49, 9.547], [6.286, 5.775, 10.105], [8.309, 1.789, 15.738], [9.549, 8.975, 10.035], [10.379, 6.445, 11.951], [1.452, 8.335, 6.692], [1.031, 9.946, 8.692], [2.276, 7.152, 10.354], [0.45, 2.878, 11.959], [5.306, 8.948, 6.21], [4.157, 7.792, 15.517], [7.816, 9.752, 17.619], [5.923, 6.235, 5.568], [10.247, 4.506, 8.878], [1.723, 9.815, 7.27], [6.281, 4.722, 6.139], [6.855, 5.044, 7.628], [4.933, 3.802, 6.211], [8.547, 2.899, 7.547], [9.44, 5.187, 6.474], [0.447, 2.175, 8.14], [0.943, 2.064, 6.571], [4.836, 10.209, 7.168], [1.411, 1.612, 11.747], [9.89, 3.57, 12.997], [8.05, 2.834, 18.464], [9.302, 1.241, 21.543], [0.602, 6.446, 25.559], [0.597, 8.888, 25.62], [9.352, 2.5, 25.197], [2.348, 6.495, 23.6], [4.097, 6.445, 25.557], [2.349, 1.248, 23.616], [2.348, 7.741, 25.189], [0.724, 8.024, 18.58], [5.602, 7.36, 12.784], [9.348, 9.22, 23.807], [0.904, 5.871, 18.325], [5.851, 2.5, 25.198], [4.77, 4.902, 14.022], [4.222, 4.445, 19.497], [7.57, 10.499, 21.979], [2.414, 6.259, 21.354], [5.845, 6.499, 23.599], [4.116, 0.007, 21.992], [0.601, 5.082, 24.082], [2.349, 3.966, 23.8], [7.6, 8.888, 25.622], [0.599, 3.644, 25.616], [7.372, 2.44, 21.588], [9.349, 7.744, 25.19], [7.662, 5.24, 21.911], [6.5, 9.285, 15.096], [6.733, 7.454, 16.945], [3.62, 9.169, 12.972], [4.246, 5.547, 21.961], [9.238, 6.559, 21.405], [4.099, 10.334, 24.098], [6.173, 5.094, 19.853], [9.352, 6.496, 23.603], [7.57, 3.438, 16.618], [7.6, 10.336, 24.1], [5.85, 3.97, 23.803], [7.6, 1.202, 25.575], [2.35, 2.498, 25.198], [0.599, 10.334, 24.099], [9.353, 3.966, 23.799], [7.602, 5.082, 24.079], [0.602, 1.201, 25.575], [4.097, 8.886, 25.618], [7.777, 3.79, 20.235], [4.1, 1.2, 25.574], [2.094, 1.266, 20.068], [3.535, 9.674, 19.502], [5.974, 7.891, 19.828], [4.011, 4.316, 17.618], [5.85, 9.224, 23.811], [7.603, 3.645, 25.613], [5.85, 1.252, 23.616], [5.848, 7.742, 25.189], [7.647, 7.748, 21.702], [2.334, 10.108, 21.159], [5.79, 2.447, 16.89], [4.099, 5.082, 24.081], [2.348, 9.22, 23.807], [4.902, 2.57, 20.089], [9.35, 1.247, 23.617], [0.534, 5.598, 21.807], [7.597, 6.447, 25.553], [9.7, 3.052, 20.846], [5.776, 1.207, 21.445], [0.49, 0.04, 21.967], [2.4, 4.426, 20.366], [4.098, 3.643, 25.614], [4.456, 3.677, 15.691], [4.356, 8.21, 18.652], [6.037, 6.518, 21.372], [0.804, 5.268, 16.221], [9.122, 4.878, 16.659], [9.476, 7.838, 19.76], [8.622, 1.204, 11.627], [5.772, 6.651, 14.876], [8.552, 6.569, 17.856], [4.074, 3.774, 10.933], [5.192, 9.656, 17.253], [10.035, 7.752, 17.093], [2.34, 3.804, 15.657], [10.138, 5.17, 12.962], [9.537, 0.48, 13.529], [7.661, 9.303, 20.127], [3.745, 6.551, 19.681], [9.292, 0.824, 17.764], [2.297, 9.524, 15.237], [1.321, 9.395, 13.254], [4.498, 10.04, 14.816], [1.996, 1.747, 15.363], [0.504, 4.091, 19.538], [2.554, 8.031, 17.496], [1.73, 8.098, 20.736], [4.831, 1.158, 18.299], [0.121, 7.769, 12.804], [0.517, 2.3, 18.257], [6.101, 0.246, 19.772], [5.113, 5.309, 11.739], [9.085, 0.378, 19.811], [0.772, 10.142, 18.426], [0.1, 0.786, 15.918]]}, "structure_after_r2SCAN": {"cell_angstrom": [10.5, 10.5, 31.0], "elements": "O Si O Si O O Si Si O Si O Si O O O O Si O O O O Si Si O O O Si O O O O O Si O O O O Si O O O O Si O O Si Si Si O O O Si O O Si O O O O O O Si Si O O O O O Si Si Si Si O Hf O O Hf O O O Hf Hf O O O Hf O Hf O Hf O O Hf O O O O Hf O O O O O Hf Hf O O Hf Hf O O Hf Hf O Hf O O Hf O O O O O O O O Hf O Hf O Hf O O O O O O Hf O O O Hf Hf Hf Tm O O Tm Tm Tm O O O O O O Tm O Tm O Tm Tm Tm Tm O O Tm O O O Tm O O O", "tags": "001110000111110001010111100110010101011101101011111100110110000000000011112222222112121111212222121111112121222222222121111222211122121211112111111111111111111111111111111111", "positions_angstrom": [[10.264, 2.8, 5.655], [2.263, 7.018, 7.2], [3.623, 7.042, 11.243], [2.887, 8.306, 15.708], [6.493, 5.083, 15.871], [3.798, 2.827, 8.445], [10.419, 5.594, 7.695], [8.931, 3.667, 6.164], [3.517, 6.931, 6.197], [4.504, 8.334, 11.894], [5.055, 1.432, 10.334], [3.87, 2.488, 10.025], [8.584, 2.962, 12.751], [4.819, 9.256, 10.631], [2.628, 7.058, 8.78], [5.298, 7.05, 8.021], [6.586, 6.3, 8.613], [2.999, 1.494, 17.183], [7.691, 7.498, 8.678], [9.108, 6.568, 10.888], [1.378, 5.684, 7.017], [9.786, 1.432, 14.628], [1.818, 1.371, 18.276], [9.071, 2.346, 10.02], [0.391, 0.365, 11.128], [4.754, 1.205, 6.503], [3.985, 2.627, 6.84], [7.084, -0.031, 10.911], [1.81, 7.437, 14.895], [5.816, 10.239, 8.474], [1.142, 0.468, 6.286], [2.516, 1.667, 10.458], [9.658, 3.0, 8.726], [1.947, 1.01, 13.079], [2.437, 2.69, 6.292], [4.234, 1.982, 14.689], [10.167, 6.987, 8.472], [6.908, 9.375, 16.395], [1.194, 6.149, 10.963], [10.61, 2.892, 14.297], [7.506, 3.908, 5.378], [1.686, 8.665, 10.786], [5.74, 10.486, 10.074], [3.308, 9.922, 7.596], [9.225, 5.604, 19.41], [5.055, 7.336, 6.433], [0.523, 9.596, 10.116], [9.052, 7.489, 9.54], [6.326, 5.755, 10.09], [8.552, 1.923, 15.566], [9.542, 8.97, 10.043], [10.38, 6.466, 11.915], [1.452, 8.335, 6.692], [1.031, 9.946, 8.692], [2.259, 7.182, 10.341], [0.62, 2.931, 11.791], [5.306, 8.948, 6.21], [4.43, 7.906, 15.484], [8.009, 10.022, 17.376], [5.923, 6.235, 5.568], [10.247, 4.506, 8.878], [1.723, 9.815, 7.27], [6.281, 4.722, 6.139], [6.855, 5.044, 7.628], [4.933, 3.802, 6.211], [8.547, 2.899, 7.547], [9.44, 5.187, 6.474], [0.447, 2.175, 8.14], [0.943, 2.064, 6.571], [4.836, 10.209, 7.168], [1.47, 1.564, 11.64], [10.055, 3.552, 12.855], [8.233, 3.134, 18.165], [9.5, 1.541, 21.254], [0.8, 6.769, 25.263], [0.795, 9.211, 25.324], [9.549, 2.823, 24.902], [2.546, 6.818, 23.304], [4.295, 6.768, 25.261], [2.547, 1.571, 23.32], [2.546, 8.064, 24.893], [0.872, 8.342, 18.288], [5.671, 7.489, 12.617], [9.546, 9.543, 23.511], [0.949, 6.146, 17.892], [6.049, 2.823, 24.902], [4.978, 5.084, 13.875], [4.411, 4.69, 19.309], [7.778, 10.783, 21.691], [2.606, 6.566, 21.075], [6.043, 6.822, 23.304], [4.312, 0.29, 21.695], [0.799, 5.406, 23.786], [2.547, 4.289, 23.505], [7.798, 9.211, 25.326], [0.797, 3.968, 25.321], [7.592, 2.718, 21.302], [9.546, 8.067, 24.895], [7.851, 5.524, 21.616], [6.704, 9.625, 14.813], [7.036, 7.741, 16.586], [3.625, 9.185, 12.951], [4.441, 5.799, 21.67], [9.426, 6.836, 21.111], [4.297, 10.658, 23.802], [6.365, 5.366, 19.567], [9.55, 6.819, 23.307], [7.77, 3.647, 16.312], [7.798, 10.659, 23.805], [6.048, 4.294, 23.507], [7.798, 1.526, 25.279], [2.547, 2.821, 24.902], [0.797, 10.658, 23.803], [9.551, 4.289, 23.503], [7.8, 5.405, 23.784], [0.8, 1.524, 25.279], [4.295, 9.209, 25.323], [7.963, 4.074, 19.956], [4.298, 1.523, 25.278], [2.357, 1.61, 19.779], [3.757, 9.967, 19.193], [6.201, 8.154, 19.487], [4.21, 4.366, 17.464], [6.048, 9.547, 23.515], [7.8, 3.968, 25.317], [6.048, 1.575, 23.32], [6.046, 8.065, 24.893], [7.833, 8.02, 21.398], [2.537, 10.413, 20.836], [6.019, 2.6, 16.514], [4.297, 5.405, 23.786], [2.546, 9.544, 23.512], [5.13, 2.845, 19.866], [9.548, 1.57, 23.321], [0.721, 5.918, 21.525], [7.795, 6.771, 25.257], [9.898, 3.334, 20.514], [5.993, 1.472, 21.167], [0.704, 0.358, 21.668], [2.539, 4.77, 20.053], [4.296, 3.966, 25.318], [4.618, 3.885, 15.483], [4.569, 8.486, 18.357], [6.22, 6.805, 21.052], [0.956, 5.615, 15.777], [9.328, 5.112, 16.256], [9.675, 8.1, 19.464], [8.657, 1.098, 11.564], [6.045, 6.867, 14.681], [8.812, 6.8, 17.517], [4.0, 3.788, 10.927], [5.418, 9.926, 16.979], [10.206, 8.147, 16.776], [2.496, 4.11, 15.41], [10.225, 5.17, 12.938], [9.644, 0.386, 13.439], [7.863, 9.572, 19.827], [3.993, 6.834, 19.439], [9.503, 1.076, 17.523], [2.68, 9.86, 15.238], [1.279, 9.352, 13.471], [4.696, 10.367, 14.52], [2.13, 1.975, 15.145], [0.675, 4.382, 19.168], [2.724, 8.194, 17.325], [1.94, 8.392, 20.444], [5.028, 1.443, 18.035], [0.049, 7.781, 12.791], [0.723, 2.55, 17.929], [6.305, 0.525, 19.491], [5.079, 5.351, 11.677], [9.296, 0.643, 19.55], [1.019, 10.424, 18.241], [0.314, 0.782, 15.701]]}, "notes_on_the_results": {"known_limit": "Where our DFT code holds a lanthanide's 4f shell in the core, it uses pslibrary's PAW files with an added f projector. That projector was set by agreement with VASP, so a repeat in VASP isn't wholly independent. "}, "run_times": ["melt and quench of 2 cells with the learned potential PET-MAD, 64 runs (174 atoms): 3,238 to 5,021 s each on 4 vCPUs (AMD EPYC).", "r²SCAN relaxation in our DFT code, 128 runs (174 atoms): 156 to 1,093 s each on 16 vCPUs (AMD EPYC, Intel Xeon).", "HSE06 single point in our DFT code, 4 runs (174 atoms): 609 to 1,750 s each on 16 vCPUs (AMD EPYC, Intel Xeon)."]}